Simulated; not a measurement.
{"formula": "Sc2Mn4Fe3C3", "space_group": "C2/c", "property": "magnetic ground state among collinear orders", "method": {"name": "r²SCAN", "program": "dft", "known_error": "On metals of V to Ni other than oxides and halides in our tests, it told rightly whether a magnet has a net moment or is an antiferromagnet in 82 of 96, made strong magnets' net moments 14% too large on average, and gave moments to 13 of 22 that have no magnetic order. Its competing phases and elements may have used any of our builds. Put on one zero, their energies agreed within 0.13 meV per atom in nine of ten, but about one magnetic run in fifty ended in another state."}, "notes": ["The moments are spins alone, and a site's is that within a sphere whose radius is about 0.4 of its atom's shortest bond.", "A label such as Mn1 counts that element's sites, in the structure's order.", "r²SCAN puts the magnetic metals Cr, Fe and Co too low in energy beside many of their compounds, so one that has been made can seem unstable, most of all where that element is among its competing phases.", "Plain r²SCAN's moments in the antiferromagnetic metals that we tested were about right where the measured ones are large, but 1 to 2 μB too high where those are about 2 μB or less. Plain r²SCAN also gives moments, small or large, to many metals that have no magnetic order."], "caution": "Some of these results are doubtful; see the notes after them.", "values": {"magnetic_order": "antiferromagnetic", "kind_of_order_is_decided_in_this_method": true, "net_moment_μB_per_formula_unit": 0.0, "site_moments_μB": {"Sc": [0.19, -0.19], "Mn1": [1.74, -1.74], "Mn2": [1.75, -1.75], "Fe1": [2.92, -2.92], "Fe2": [2.93, -2.93]}, "list_of_orders": [{"order": "parallel spins", "energy_meV_per_magnetic_atom": 0}, {"order": "the ground state's order (spins opposed in none of the Fe1–Fe2 pairs at 2.52 Å, none of the Fe2–Mn2 pairs at 2.59 Å, none of the Fe2–Mn1 pairs at 2.59 Å, all of the Mn1–Mn1 pairs at 2.62 Å and none of the Mn1–Mn2 pairs at 4.33 Å)", "energy_meV_per_magnetic_atom": 3.8}, {"order": "spins opposed in none of the Fe1–Fe2 pairs at 2.52 Å, 1/4 of the Fe2–Mn2 pairs at 2.59 Å, 1/4 of the Fe2–Mn1 pairs at 2.59 Å, half of the Mn1–Mn1 pairs at 2.62 Å and half of the Mn1–Mn2 pairs at 4.33 Å", "energy_meV_per_magnetic_atom": 28}, {"order": "spins opposed in all of the Fe1–Fe2 pairs at 2.52 Å, none of the Fe2–Mn2 pairs at 2.59 Å, none of the Fe2–Mn1 pairs at 2.59 Å, all of the Mn1–Mn1 pairs at 2.62 Å and none of the Mn1–Mn2 pairs at 4.33 Å", "energy_meV_per_magnetic_atom": 129}, {"order": "Fe opposed to Mn (spins opposed in none of the Fe1–Fe2 pairs at 2.52 Å, all of the Fe2–Mn2 pairs at 2.59 Å, all of the Fe2–Mn1 pairs at 2.59 Å, none of the Mn1–Mn1 pairs at 2.62 Å and none of the Mn1–Mn2 pairs at 4.33 Å)", "energy_meV_per_magnetic_atom": 160}]}, "structure": {"cell": {"a": 8.834, "b": 5.122, "c": 12.813, "beta": 103.8}, "sites": [["Sc", "8f", 0.04, 0.0814, 0.8791], ["Mn", "8f", 0.1094, 0.4053, 0.0772], ["Mn", "8f", 0.2293, 0.4215, 0.4229], ["Fe", "4e", 0, 0.4195, 0.25], ["Fe", "8f", 0.2476, 0.1611, 0.2513], ["C", "4c", 0.25, 0.25, 0], ["C", "8f", 0.0887, 0.2662, 0.5001]], "relaxed_in": "r²SCAN", "starting_structure": "a calculated one from the Open Quantum Materials Database"}, "ground_state": {"method": "r²SCAN", "program": "dft", "energy_above_hull_meV_per_atom": 68}, "notes_on_the_results": {"notes": ["By their coarse meshes of k-points, the list's energies can be several meV off.", "Spins are parallel out to 2.56 Å, and opposed in all of the Mn1–Mn1 pairs at 2.60 Å and in none of the Fe2–Mn2 pairs at 2.60 Å. The spins form (001) layers 1.9 to 2.2 Å apart, three up and three down.", "This is the lowest state found from 79 collinear starts. The list's distances and energies, per Mn or Fe atom, are from rougher runs with fewer k-points, on the structure relaxed from parallel spins. With the two compared states relaxed and with the full k-points, this state lies 5.6 meV per Mn or Fe atom below parallel spins. The list leaves out further states, from +55 up."]}}